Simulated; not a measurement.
{"step": "Mo(Cp)* + O* → Mo(cyclo[CCHCHCHCH])* + OH*", "abbreviations": {"Cp": "cyclopentadienyl, C5H5"}, "face": "Mo(111)", "about": "Part of a network of reactions for the thermal atomic layer deposition of Mo on itself. The slab was cut from the crystal at rev-vdW-DF2's lattice (a = 3.149 Å), and is 9.7 Å thick, with its lowest 50% of atoms held. In rev-vdW-DF2 its surface energy is 8% above that of the lowest face that was tried, (110). In rev-vdW-DF2's tests of this slab with Cl, CO and an adatom, a finer k-mesh than the energies' moved an energy of adsorption by up to 0.03 eV (1.5%), a wider cell (where the site was the same) by 0.010 eV (0.6%), and more held layers by 0.06 eV (3.7%), where the percentages are of those energies' mean size.", "method": "Plane-wave PAW DFT in our DFT code. rev-vdW-DF2 made the structures and vibrations, from starts that learned potentials proposed, and r²SCAN+rVV10, optB88-vdW and RPBE are single points on those structures. optB88-vdW is close kin to rev-vdW-DF2, so their agreement shows little, and RPBE has no dispersion, so it binds large fragments too weakly. A star marks what is adsorbed. Each fragment is alone in its cell on a clean face, where a film that grows is crowded and rough. Energies are electronic, with no zero-point energy unless they say so. The slab is Mo84, with its lowest 42 atoms held, in a cell of 1.20 nm² by 27.5 Å, with a dipole correction. Its k-mesh is 2×2 shifted for structures and 3×3 shifted for energies, which are extrapolated from a Gaussian smearing of 0.2 eV. Each energy had a search for lower electronic states. rev-vdW-DF2's also tested for a magnet, and the other methods have spin only where it found one. Wavenumbers are with the slab held still, so by the reduced mass the stretch of a bond to one of its atoms is too low, by up to about half where that atom is much the lighter. Reactants and products are each at their lowest found, and apart, from runs that aren't among those timed here. Atoms count as bonded within 1.22 times the sum of their covalent radii plus 0.1 Å, and hollows of different stacking aren't told apart.", "search": "The learned potential PET-MAD began 18 scans and 40 guesses with the bonds half made, and refined the lowest, which it also tried at 24 other places. Another learned potential climbed from 32 copies of the lowest tops. DFT tried 4 of the lowest paths, and a lower one may exist. Moves between sites and conformers are taken to be faster than the step. One calculator jumped between all these structures, which is the likely cause of any warning on its trajectory's energy.", "known_errors": ["Against 15 barriers of small molecules on Ru, Rh, Ir and NiAl, derived from measurements (three are those of functionals that match molecular beams, one of them RPBE), the mean absolute error was 0.41 eV (46% of the mean size) in rev-vdW-DF2, 0.50 (55%) in r²SCAN+rVV10, 0.35 (39%) in optB88-vdW and 0.16 (18%) in RPBE. On average rev-vdW-DF2 put the 7 from the gas 0.56 eV (77%) too low, the 5 splittings on the surface 0.29 eV (31%) too low and the 3 recombinations 0.28 eV (22%) too high. In rev-vdW-DF2, 29 differences between them of over 0.2 eV (0.87 on average) were 58% off, and 86% had the right sign. So rev-vdW-DF2 missed our pass mark (0.2 eV and 25%, with differences under 50% off and 85% right in sign). RPBE met it. Trends between faces are barely tested. No measured case had a halogen, a precursor or a large ligand, or was on Mo or a silicide.", "In all 26 whole reactions that were checked against tabulated enthalpies (of metal halides, carbonyls and RuO₄), all four methods put the way from the gaseous precursor to the film too far uphill, by a mean 1.6 to 1.9 eV a molecule (47% to 57% of the mean size). Their spread doesn't show this error, and how it's shared among the steps is unknown.", "A random 162 steps were searched again on PET-MAD alone, about three times as hard and from another seed. In rev-vdW-DF2 its top was over 0.1 eV lower (about 14% of a typical barrier) in 24, and that much higher in 11. Only 10 of the lower ones were converged saddles that lead to the products, and those were at most 0.5 eV lower.", "As a test of the program alone, VASP made r²SCAN+rVV10 single points on the same structures for 1099 steps of smaller fragments without spin. Its barriers differed from our DFT code's by a mean 0.004 eV (0.6% of their mean size), and by at most 0.03."], "outcome": "The top is a saddle that was converged on DFT's forces, with a negative curvature along its mode. DFT relaxations from its two sides gave the structures before and after it. Those could stop at 0.05 eV/Å, so either may be a shelf and no true minimum.", "top_above_the_reactants_eV": {"rev-vdW-DF2": 1.41, "r²SCAN+rVV10": 1.45, "optB88-vdW": 1.45, "RPBE": 1.33, "range": "0.12 eV, 9% of their mean size (0.04 eV without RPBE)"}, "reaction_energy_eV": {"rev-vdW-DF2": 0.87, "r²SCAN+rVV10": 0.83, "optB88-vdW": 0.92, "RPBE": 1.07, "range": "0.24 eV, 26% of their mean size (0.09 eV without RPBE)", "signs": "agree"}, "rates": {"about": "By transition-state theory, at kT/h over the highest in free energy of the top and the two sides, with no tunnelling, diffusion or count of equivalent paths. Where two fragments meet, a constant is per site, and is to be multiplied by both coverages. The adsorbate's atoms vibrate harmonically on a rigid slab, with imaginary modes and those under 50 cm⁻¹ raised to that, which understates the entropy of what is loosely bound.", "°C": [200, 300, 400], "forward": {"rev-vdW-DF2_zero_point_change_to_the_top_eV": -0.15, "rev-vdW-DF2_prefactor_over_the_top_at_300_°C_per_s": "2.3e+12", "log10_rate_constant_per_s": {"rev-vdW-DF2": [-1.2, 1.2, 2.9], "r²SCAN+rVV10": [-1.5, 0.9, 2.7], "optB88-vdW": [-1.6, 0.9, 2.6], "RPBE": [-0.3, 2.0, 3.5], "range": [1.3, 1.1, 0.9], "range_without_RPBE": [0.4, 0.3, 0.3]}}, "backward": {"rev-vdW-DF2_zero_point_change_to_the_top_eV": -0.05, "rev-vdW-DF2_prefactor_over_the_top_at_300_°C_per_s": "5.6e+12", "log10_rate_constant_per_s": {"rev-vdW-DF2": [7.5, 8.4, 9.0], "r²SCAN+rVV10": [6.7, 7.7, 8.5], "optB88-vdW": [7.6, 8.5, 9.1], "RPBE": [10.5, 10.9, 11.1], "range": [3.8, 3.2, 2.6], "range_without_RPBE": [0.9, 0.8, 0.6]}}}, "in_rev-vdW-DF2": {"apart": {"Mo(Cp)*": "Mo to 7 Mo", "O*": "O to 4 Mo", "Mo(cyclo[CCHCHCHCH])*": "Mo to 7 Mo; C to 2 Mo (×2); C to 1 Mo (×2)", "OH*": "O to 2 Mo"}, "along_the_path": {"before": {"eV_against_the_top_on_the_structures_mesh": -1.45, "parting_C4–H5_Å": 1.09, "forming_H5–O12_Å": 2.76, "bonded": "Mo to 7 Mo; O to 2 Mo"}, "top": {"eV_against_the_top_on_the_structures_mesh": 0.0, "parting_C4–H5_Å": 1.58, "forming_H5–O12_Å": 1.18, "bonded": "Mo to 7 Mo; C to 1 Mo; H to 1 Mo; O to 2 Mo"}, "after": {"eV_against_the_top_on_the_structures_mesh": -0.47, "parting_C4–H5_Å": 2.94, "forming_H5–O12_Å": 0.97, "bonded": "Mo to 7 Mo; C to 1 Mo; O to 2 Mo"}}, "at_the_top": {"bonds_to_the_slab_Å": {"Mo1–Mo(s)": [2.58, 2.66, 2.72, 2.74, 3.04, 3.05, 3.1], "C4–Mo(s)": [2.29], "H5–Mo(s)": [2.02], "O12–Mo(s)": [2.05, 2.08]}, "own_bonds_Å": {"Mo1–C2": 2.34, "Mo1–C4": 2.28, "C2–C4": 1.45, "Mo1–C6": 2.35, "C4–C6": 1.45, "Mo1–C8": 2.41, "C6–C8": 1.42, "Mo1–C10": 2.41, "C2–C10": 1.42, "C8–C10": 1.43, "H5–O12": 1.18}, "bader_charge_e": -1.08, "bader_charges_e": {"Mo1": 0.38, "C2": -0.14, "C4": -0.45, "C6": -0.14, "C8": -0.14, "C10": -0.14, "O12": -1.12}, "work_function_eV": {"clean": 4.27, "with_it": 4.12}, "d_band_centre_of_the_bonded_atoms_when_clean_eV": -0.18, "largest_move_of_a_slab_atom_Å": 0.18, "wavenumbers_cm-1": "1274i 58 91 117 143 152 164 207 300 337 380 416 496 574 620 773 782 818 819 834 855 921 993 1015 1040 1091 1173 1266 1313 1373 1380 1557 3116 3121 3130 3141", "structure_Å": "Mo1 0.00 0.00 0.97; C2 0.75 1.35 2.74; H3 1.62 1.99 2.63; C4 -0.60 1.71 2.35; H5 -1.12 3.17 2.02; C6 -1.42 0.58 2.74; H7 -2.50 0.53 2.64; C8 -0.59 -0.45 3.26; H9 -0.92 -1.42 3.63; C10 0.75 0.02 3.26; H11 1.62 -0.52 3.62; O12 -1.43 4.05 1.30; Mo(s) 0.00 -0.02 -1.61; Mo(s) 0.85 -2.48 -0.68; Mo(s) 1.67 1.92 -0.69; Mo(s) -2.51 0.47 -0.69; Mo(s) -1.66 -1.98 0.06; Mo(s) 2.51 -0.54 0.07; Mo(s) -0.84 2.40 0.18; Mo(s) -1.68 4.82 -0.58"}}, "run_times": ["a search for a fragment's poses with the learned potential PET-MAD (95 atoms): 433 s on 16 vCPUs (Intel Xeon).", "a search for a step's saddles with the learned potential PET-MAD (96 atoms): 1,148 s on 16 vCPUs (Intel Xeon).", "rev-vdW-DF2 search for a saddle and its ends in our DFT code, with the learned potential PET-MAD choosing the steps, 2 runs (96 atoms): 765 to 2,016 s each on 16 vCPUs (Intel Xeon).", "rev-vdW-DF2 relaxation of a slab in our DFT code (84 atoms): 71 s on 16 vCPUs (Intel Xeon).", "rev-vdW-DF2 single point on a slab in our DFT code, with a search for lower electronic states, 3 runs (84 to 96 atoms): 73 to 743 s each on 16 vCPUs (AMD EPYC, Intel Xeon).", "r²SCAN+rVV10 single point on a slab in our DFT code, with a search for lower electronic states, 2 runs (84 to 96 atoms): 220 to 678 s each on 16 vCPUs (AMD EPYC, Intel Xeon).", "optB88-vdW single point on a slab in our DFT code, with a search for lower electronic states, 2 runs (84 to 96 atoms): 70 to 126 s each on 16 vCPUs (AMD EPYC).", "RPBE single point on a slab in our DFT code, with a search for lower electronic states, 2 runs (84 to 96 atoms): 80 to 359 s each on 16 vCPUs (AMD EPYC, Intel Xeon).", "searches for saddles and their ends with a learned potential, and not DFT (96 atoms): 27 s on one shared H100.", "rev-vdW-DF2 force constants of an adsorbate by finite differences in our DFT code, 2 runs (96 atoms): 1,086 to 1,145 s each on 16 vCPUs (AMD EPYC, Intel Xeon)."]}